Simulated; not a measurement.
{"formula": "Sc4Rh2In5", "space_group": "P2/m", "property": "Bader charges", "method": {"name": "r²SCAN, with Bader's analysis of the density", "program": "our DFT code", "known_error": "In our tests on over 100 crystals, our DFT code's and VASP's mean charges of an element differed by 0.01 e in the median, and by about 0.3 e at most, in perchlorates, where our DFT code's match a calculation with all the electrons."}, "notes": ["Sites are numbered by element in the order of the structure's list, and are given only where an element's atoms differ by 0.05 e or more.", "A Bader charge is not an oxidation state: in a salt it's usually smaller, and in an alloy it also counts how the atoms share the space.", "Our own script averages the atoms' charges, and gives any maximum of the density on a bond between two like atoms of a non-metal or metalloid to those atoms.", "Electrons between the atoms, as in an electride, count as an atom's unless the density has a maximum there."], "structure": {"cell": {"a": 7.555, "b": 3.307, "c": 9.329, "beta": 95.25}, "sites": [["Sc", "2m", 0.2939, 0, 0.5614], ["Sc", "2m", 0.3171, 0, 0.1515], ["Rh", "2n", 0.4186, 0.5, 0.3577], ["In", "1b", 0, 0.5, 0], ["In", "2n", 0.0395, 0.5, 0.3322], ["In", "2n", 0.3369, 0.5, 0.8557]], "relaxed_in": "r²SCAN", "starting_structure": "a calculated one, made by putting other elements into a structure from the Materials Project or the Crystallography Open Database and relaxing it with the learned potential PET-OMat"}, "values": {"mean_charges_e": {"Sc": 1.5, "Rh": -1.62, "In": -0.55}, "charges_of_unlike_sites_e": {"Sc1": 1.53, "Sc2": 1.47, "In1": -0.59, "In2": -0.53, "In3": -0.55}, "mean_basin_volumes_Å3": {"Sc": 11.9, "Rh": 23.3, "In": 27.6}}, "ground_state": {"method": "r²SCAN", "program": "our DFT code", "energy_above_hull_meV_per_atom": 24, "magnetic_order": "none"}, "run_times": {"this_property": ["Our DFT code, r²SCAN single point with Bader charges (11 atoms, 400 k-points): 16 s on 16 vCPUs (AMD EPYC)."]}}